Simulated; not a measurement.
{"formula": "Sr3P2", "space_group": "Ia-3", "property": "phonon spectrum", "method": {"name": "harmonic phonons by finite displacements in r²SCAN+rVV10", "program": "The DFT code for the forces and phonopy 4.13 for the interpolation, with our own scripts for the force constants and sums", "known_error": "In our tests of r²SCAN on insulators without moments, the highest optical frequency at Γ, without any longitudinal shift, was typically 1.3% from the measured one (91 crystals) and the entropy at 298 K 1.2% (62), with nine in ten within about 6 and 4%, but one soft polar mode was 30% too low."}, "notes": ["The force constants are from frozen waves at 2 distinct wavevectors, on a superlattice that is at least 14 Å across.", "The LO–TO splitting is from Born charges and ε∞ found by perturbation theory with r²SCAN.", "The optical frequencies at Γ are without the shift of the longitudinal modes.", "The sums over the modes are given whether or not the crystal survives to each temperature, and leave out anharmonicity and thermal expansion.", "An instability between the calculated wavevectors could be missed, as could a weak one to a uniform strain.", "The Debye temperature is that of a Debye spectrum with the same mean frequency, and can lie far from the usual one, which rests on the sound waves.", "The dispersion's lines are in the reciprocal axes of the conventional cell, and run from Γ up to the wave that doubles the primitive cell. A point with * is interpolated, which is least sure for the lowest branches, and can make a real mode imaginary. At ζ = 0 the longitudinal modes have their shift for that direction. Only the lowest and the highest modes are listed, and … stands for the rest.", "The remaining notes are on the crystal's structure and ground state.", "The gap in r²SCAN+rVV10 is typically 20 to 30% too narrow, by our tests."], "caution": "The crystal's structure or ground state is in some doubt; see the notes after the results.", "values": {"has_imaginary_modes": false, "highest_frequency_cm-1": 284, "optical_frequencies_at_gamma_cm-1": [56, 58, 58, 58, 65, 65, 65, 71, 71, 72, 72, 72, 77, 77, 77, 79, 79, 79, 83, 83, 83, 86, 87, 87, 91, 91, 91, 97, 97, 97, 98, 98, 99, 99, 99, 102, 103, 103, 111, 111, 111, 112, 112, 112, 113, 113, 113, 113, 125, 125, 125, 125, 126, 126, 126, 128, 128, 128, 132, 132, 132, 141, 141, 142, 142, 142, 157, 161, 161, 183, 183, 183, 189, 202, 202, 202, 203, 203, 203, 210, 210, 210, 210, 211, 211, 211, 211, 211, 214, 214, 214, 216, 216, 216, 217, 217, 222, 222, 222, 229, 229, 229, 232, 249, 249, 249, 250, 250, 250, 255, 255, 255, 256, 256, 260, 260, 260], "highest_longitudinal_frequency_at_gamma_cm-1": 284, "frequencies_at_zone_boundary_cm-1": {"H": [43, 43, 48, 48, 48, 48, 55, 55, 55, 59, 59, 59, 60, 60, 64, 67, 67, 67, 69, 69, 85, 85, 85, 89, 89, 89, 91, 91, 91, 99, 99, 99, 102, 103, 103, 104, 104, 104, 109, 109, 109, 110, 110, 110, 111, 112, 112, 112, 116, 118, 118, 120, 120, 120, 123, 123, 123, 124, 124, 126, 126, 126, 146, 146, 146, 151, 152, 152, 152, 154, 154, 154, 183, 183, 183, 184, 201, 201, 202, 205, 205, 205, 206, 206, 206, 208, 208, 210, 210, 210, 210, 210, 210, 211, 220, 220, 220, 222, 222, 225, 225, 225, 226, 226, 226, 227, 242, 242, 245, 245, 249, 249, 249, 249, 271, 271, 271, 274, 274, 274]}, "dispersion_cm-1": {"(ζ, 0, 0)": {"ζ = 0": [0, 0, 0, 56, 58, 58, 58, 65, 65, 65, 71, 71, 72, 72, 72, 77, 77, 77, 79, 79, 80, 83, 83, 83, 86, 87, 87, 91, 91, 91, 97, 97, 97, "…", 255, 255, 255, 256, 256, 259, 260, 260, 284], "ζ = 1/2*": [26, 26, 48, 51, 53, 54, 55, 56, 60, 62, 63, 64, 67, 68, 68, "…", 265, 266, 267, 268, 281], "ζ = 1": [43, 43, 48, 48, 48, 48, 55, 55, 55, 59, 59, 59, 60, 60, 64, 67, 67, 67, 69, 69, 85, 85, 85, 89, 89, 89, 91, 91, 91, 99, 99, 99, 102, 103, 103, "…", 245, 245, 249, 249, 249, 249, 271, 271, 271, 274, 274, 274]}, "(ζ, ζ, 0)": {"ζ = 0": [0, 0, 0, 56, 58, 58, 58, 65, 65, 65, 71, 71, 72, 72, 72, 77, 77, 77, 79, 79, 80, 83, 83, 83, 86, 87, 87, 91, 91, 91, 97, 97, 97, "…", 255, 255, 255, 256, 256, 259, 260, 260, 284], "ζ = 1/4*": [18, 20, 34, 49, 53, 56, 56, 61, 62, 62, 67, 70, 70, 71, 72, "…", 260, 261, 262, 266, 282], "ζ = 1/2*": [35, 35, 40, 40, 50, 50, 60, 60, 63, 63, 64, 64, 66, 66, 71, 71, 76, 76, 80, 80, 81, 81, 83, 83, 88, 88, 90, 90, 95, 95, "…", 254, 254, 255, 255, 262, 262, 263, 263, 276, 276]}, "(ζ, ζ, ζ)": {"ζ = 0": [0, 0, 0, 56, 58, 58, 58, 65, 65, 65, 71, 71, 72, 72, 72, 77, 77, 77, 79, 79, 80, 83, 83, 83, 86, 87, 87, 91, 91, 91, 97, 97, 97, "…", 255, 255, 255, 256, 256, 259, 260, 260, 284], "ζ = 1/2*": [41, 41, 41, 41, 41, 41, 41, 41, 71, 71, 71, 71, 74, 74, 74, 74, 78, 78, 78, 78, 82, 82, 82, 82, 88, 88, 88, 88, 96, 96, 96, 96, 97, 97, 97, 97, 103, 103, 103, 103, 108, 108, 108, 108, 108, 108, 108, 108, 119, 119, 119, 119, 120, 120, 120, 120, 129, 129, 129, 129, "…", 227, 227, 227, 227, 239, 239, 239, 239, 250, 250, 250, 250, 257, 257, 257, 257, 271, 271, 271, 271], "ζ = 1": [43, 43, 48, 48, 48, 48, 55, 55, 55, 59, 59, 59, 60, 60, 64, 67, 67, 67, 69, 69, 85, 85, 85, 89, 89, 89, 91, 91, 91, 99, 99, 99, 102, 103, 103, "…", 245, 245, 249, 249, 249, 249, 271, 271, 271, 274, 274, 274]}}, "density_of_states": {"bin_width_cm-1": 20, "percent_of_modes": [0, 2, 5, 10, 12, 14, 9, 8, 0, 3, 18, 7, 7, 4, 0]}, "mean_frequency_cm-1": 149, "mean_frequency_by_element_cm-1": {"Sr": 111, "P": 206}, "debye_temperature_of_the_mean_frequency_K": 287, "widest_gap_cm-1": 22, "branch_groups": [{"branches": 72, "range_cm-1": [0, 161], "kinetic_energy_percent": {"Sr": 91}}, {"branches": 4, "range_cm-1": [183, 189], "kinetic_energy_percent": {"P": 80, "Sr": 20}}, {"branches": 44, "range_cm-1": [201, 284], "kinetic_energy_percent": {"P": 87, "Sr": 13}}], "zero_point_energy_meV_per_atom": 27.8, "vibrational_free_energy_meV_per_atom": {"50 K": 27, "100 K": 22, "200 K": 0, "298 K": -33, "600 K": -177, "1000 K": -428}, "vibrational_entropy_J_per_K_mol_atoms": {"50 K": 4.7, "100 K": 13.6, "200 K": 27.5, "298 K": 36.8, "600 K": 53.7, "1000 K": 66.4}, "isochoric_heat_capacity_J_per_K_mol_atoms": {"50 K": 8.7, "100 K": 17.0, "200 K": 22.3, "298 K": 23.7, "600 K": 24.6, "1000 K": 24.8}, "isochoric_specific_heat_at_298_K_J_per_g_K": 0.365, "mean_on_site_force_constant_N_per_m": {"Sr": 75, "P": 83}, "rms_displacement_along_one_axis_at_298_K_Å": {"Sr": 0.112, "P": 0.112}, "rms_displacement_along_one_axis_at_0_K_Å": {"Sr": 0.046, "P": 0.056}}, "structure": {"cell": {"a": 14.187}, "sites": [["Sr", "48e", 0.0967, 0.1392, 0.6321], ["P", "8a", 0, 0, 0], ["P", "24d", 0.287, 0, 0.25]], "relaxed_in": "r²SCAN+rVV10", "starting_structure": "a guess, made by putting other elements into another crystal's structure, and relaxing or resizing it with learned potentials"}, "ground_state": {"method": "r²SCAN+rVV10", "program": "dft", "energy_above_hull_meV_per_atom": 28, "magnetic_order": "none"}, "notes_on_the_results": {"notes": ["The zone's boundary is listed only where a wave doubles the cell. The softest mode there has 85% of its kinetic energy on Sr and 15% on P.", "The remaining notes are on the crystal's structure and ground state.", "The crystal lies 28 meV per atom above another structure of this formula, one from the Materials Project in space group I-42d."]}, "run_times": {"this_property": ["r²SCAN+rVV10 single point, 19 runs: from 27 s (40 atoms, 32 k-points) to 4.3 min (80 atoms, 16 k-points) on 16 vCPUs (Intel Xeon), summing to 32 min.", "r²SCAN DFPT permittivity and Born charges with their ground state (40 atoms, 3×3×3 k-mesh, further k-points of its own for the field's response): 80 s on 16 vCPUs (Intel Xeon).", "phonopy, phonon spectrum and thermal properties from given force constants (40 atoms): 3 s on 4 vCPUs (AMD EPYC).", "phonopy, phonon density of states from given force constants (40 atoms): 1 s on 4 vCPUs (AMD EPYC).", "phonopy, phonon dispersion from given force constants (40 atoms): 1 s on 4 vCPUs (AMD EPYC).", "Together these used 9.0 vCPU-hours."]}}